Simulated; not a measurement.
{"formula": "C7H6AuCl3N2", "space_group": "Cc", "property": "relaxed structure and formation energy", "method": {"name": "r²SCAN+rVV10", "program": "dft", "known_error": "On molecular and organic crystals with hydrogen in our tests, none with a Hubbard U, it put 14 formation energies 0.1 eV per atom below their measured enthalpies, and made volumes 5% too small, on average. Its competing phases and elements may have used any of our builds. Put on one zero, their energies agreed within 0.13 meV per atom in nine of ten, but about one magnetic run in fifty ended in another state."}, "notes": ["The values with spin–orbit coupling rest on a further run, with no atom moved. All the others leave it out.", "The hull is built from a list of measured and predicted phases of these elements, in the same method. Most of those were relaxed by a learned potential and then loosely by DFT, which in a few left the potential's cell as it was.", "In our tests the cohesive energies of 22 transition metals missed by 0.4 eV per atom on average, and a compound carries its elements' errors in proportion.", "The formation energy leaves out zero-point energy, which matters with so much hydrogen, and in our tests those of compounds rich in N–H bonds lay 0.06 to 0.19 eV per atom below their measured enthalpies.", "The cohesive energy is relative to free atoms, and not to free molecules.", "An organic compound can lie far above the hull and still keep, since its bonds change only over high barriers.", "The groups are judged by their atoms' distances, and leave out bonds to metals.", "A label such as C1 counts that element's sites, in the structure's order.", "The formation energy is relative to fcc Au, graphite, N₂ molecules, H₂ molecules and Cl₂ molecules.", "Our list of phases has no other structure of this formula, so none was compared."], "caution": "Some of these results are doubtful; see the notes after them.", "structure": {"cell": {"a": 8.335, "b": 20.826, "c": 6.397, "beta": 114.71}, "sites": [["Au", "4a", -0.0022, 0.1967, 0.0025], ["C", "4a", 0.0514, 0.4824, 0.9576], ["C", "4a", 0.0943, 0.0391, 0.7873], ["C", "4a", 0.1148, 0.1044, 0.7598], ["C", "4a", 0.2395, 0.0008, 0.3504], ["C", "4a", 0.2781, 0.1302, 0.7942], ["C", "4a", 0.4047, 0.0248, 0.8893], ["C", "4a", 0.4239, 0.0906, 0.8597], ["N", "4a", 0.1664, 0.4459, 0.0129], ["N", "4a", 0.4665, 0.3533, 0.204], ["H", "4a", 0.0517, 0.3898, 0.3889], ["H", "4a", 0.2249, 0.0519, 0.3699], ["H", "4a", 0.2916, 0.1812, 0.7732], ["H", "4a", 0.3492, 0.3785, 0.1412], ["H", "4a", 0.4628, 0.3193, 0.0856], ["H", "4a", 0.4665, 0.4802, 0.2592], ["Cl", "4a", 0.0651, 0.2464, 0.3477], ["Cl", "4a", 0.0839, 0.286, 0.8653], ["Cl", "4a", 0.3951, 0.3911, 0.6272]], "relaxed_in": "r²SCAN+rVV10", "before_relaxation": {"source": "a measured one from the Crystallography Open Database", "space_group": "Cc", "cell": {"a": 8.379, "b": 20.82, "c": 6.436, "beta": 114.96}, "sites": [["Au", "4a", 0, 0.1968, 0], ["C", "4a", 0.0504, 0.4826, 0.9549], ["C", "4a", 0.0941, 0.0387, 0.7835], ["C", "4a", 0.1171, 0.1039, 0.7617], ["C", "4a", 0.2396, 0.0007, 0.3482], ["C", "4a", 0.2778, 0.1296, 0.7987], ["C", "4a", 0.4016, 0.0245, 0.8879], ["C", "4a", 0.4234, 0.0889, 0.8639], ["N", "4a", 0.1629, 0.4464, 0.0123], ["N", "4a", 0.4686, 0.3537, 0.2076], ["H", "4a", 0.0337, 0.3948, 0.3904], ["H", "4a", 0.2279, 0.0446, 0.3652], ["H", "4a", 0.2895, 0.1735, 0.7814], ["H", "4a", 0.3683, 0.3766, 0.1568], ["H", "4a", 0.4618, 0.3261, 0.0964], ["H", "4a", 0.4839, 0.4779, 0.2553], ["Cl", "4a", 0.0657, 0.2464, 0.338], ["Cl", "4a", 0.0886, 0.2842, 0.8659], ["Cl", "4a", 0.3981, 0.3897, 0.6227]]}}, "values": {"formation_energy_eV_per_atom": -0.127, "energy_above_hull_meV_per_atom": 261, "cohesive_energy_eV_per_atom": 4.62, "band_gap_eV": 1.91, "gap_is_direct": false, "least_direct_gap_eV": 2.11, "density_g_per_cm3": 2.77, "volume_Å3_per_atom": 13.27, "magnetic_order": "none", "formation_energy_with_spin_orbit_eV_per_atom": -0.13, "band_gap_with_spin_orbit_eV": 1.94, "least_direct_gap_with_spin_orbit_eV": 2.13, "covalent_groups_of_non_metals_per_formula_unit": {"C7H6N2": 1}, "dimensions_of_bonding": 0, "is_polar": true, "nearest_neighbours_Å": {"N–H": 1.03, "C–H": 1.08, "C–N": 1.16, "C–C": 1.38, "Au–N": 2.09, "Au–Cl": 2.29}, "neighbours": {"Au": "1 N at 2.09 Å and 3 Cl (1 at 2.29 and 2 at 2.30 Å) [AuNCl₃ square]", "C1": "1 N at 1.16 Å and 1 C at 1.42 Å (N–C–C 177°)", "C2, C4, C5 and C7": "1 H at 1.08 Å and 2 C at 1.38 to 1.40 Å (C–C–C 119 to 120°)", "C3": "2 C at 1.39 Å and 1 N at 1.44 Å", "C6": "3 C (2 at 1.40 and 1 at 1.42 Å)", "N1": "1 C at 1.16 Å", "N2": "2 H at 1.03 Å (109° apart), 1 C at 1.44 Å and 1 Au at 2.09 Å (C–N–Au 108°)", "H1, H2, H3 and H6": "1 C at 1.08 Å", "H4": "1 N at 1.03 Å, facing 1 N at 1.98 Å (N–H···N 164°)", "H5": "1 N at 1.03 Å, facing 1 Cl at 2.45 Å (N–H···Cl 159°)", "Cl1, Cl2 and Cl3": "1 Au at 2.29 to 2.30 Å"}, "lowest_mixture_of_other_formulas": [{"formula": "C", "share_of_atoms": 0.368}, {"formula": "NH4AuCl3", "space_group": "P-1", "share_of_atoms": 0.355, "formation_energy_eV_per_atom": -0.619, "structure_is_from": "Alexandria"}, {"formula": "NH4Cl", "space_group": "P-43m", "share_of_atoms": 0.237, "formation_energy_eV_per_atom": -0.706, "structure_is_from": "the Materials Project"}, {"formula": "N2", "space_group": "P4_2/mnm", "share_of_atoms": 0.026, "formation_energy_eV_per_atom": -0.047, "structure_is_from": "the Materials Project"}, {"formula": "Au", "share_of_atoms": 0.013}], "energy_above_that_mixture_meV_per_atom": 261}, "measured": ["Measured at 110 K: a = 8.379 Å, b = 20.820 Å, c = 6.436 Å and β = 114.96° (Inorganic Chemistry, 2012; COD 4329207). The relaxed volume is 0.9% smaller. In the measured cell, the relaxed fractional coordinates put every atom but H within 0.06 Å of its measured place, and every H within 0.20 Å. A measured place of H is often rough, above all where it was found with X-rays, which hardly see H and put it too near the atom that it is bonded to.", "Measured: volume 13.39 Å³/atom (110 K, diffraction)."], "notes_on_the_results": {"notes": ["DFT reaches this structure both by itself and after a learned potential has taken the relaxation's first steps. No distortion of lower symmetry was looked for, except any that an order of spins or orbitals brings, so the crystal may be unstable against one.", "The strongest bonds, judged by their lengths, form separate AuC₇N₂H₆Cl₃ groups, and the shortest contact between those is N–H at 1.98 Å. Between atoms other than H it is N–N at 2.99 Å.", "No moments survive from a start with parallel spins.", "The band gap is indirect, from the zone-boundary point k = (0, 1, 0) to a point near k = (0.29, 0, −0.48). The least direct gap lies at a point near k = (0.63, 0.95, −0.39). Here k is in the reciprocal axes of the conventional cell.", "In our tests on crystals of molecules, so narrow a gap in r²SCAN+rVV10 was typically 25 to 40% narrower than HSE06's."]}, "run_times": {"relaxation_and_ground_state": ["The learned potential PET-MAD, first guess at the structure, which DFT may not use (38 atoms): 22 s on 4 vCPUs (AMD EPYC).", "r²SCAN+rVV10 single point, 2 runs (38 atoms, 20 k-points, spin-polarised): 7 to 13 s each on 16 vCPUs (AMD EPYC).", "r²SCAN+rVV10 single point (38 atoms, 12 k-points): 40 s on 4 vCPUs (Intel Xeon).", "r²SCAN+rVV10 relaxation, 4 runs (38 atoms): from 12 s (12 k-points, 6 steps) to 22 s (81 k-points, 2 steps) on 16 vCPUs (AMD EPYC), summing to 68 s.", "r²SCAN+rVV10 single point with band energies, 3 runs (38 atoms, 20 k-points): from 15 s (bands at 17 k-points) to 23 s (bands at 32 k-points) on 16 vCPUs, summing to 59 s.", "r²SCAN+rVV10+SOC single point with band energies (38 atoms, 12 k-points, bands at 12 k-points): 47 s on 16 vCPUs (Intel Xeon).", "Together these used 56 vCPU-minutes."]}}